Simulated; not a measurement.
{"formula": "Ca2CrTa2O8", "space_group": "P-1", "property": "band gap and magnetic moments under pressure", "method": {"name": "r²SCAN+U (U = 1 eV on Cr), from cells of slightly less and more volume with the shape and atoms relaxed, at 0 K", "program": "dft", "known_error": "In our tests of r²SCAN on nine mostly stiff crystals without moments, the gap's dE/d ln V was on average 1.0 eV from the measured one and its dE/dP 7 meV per GPa, though a soft crystal's error per GPa can be many times that, and those tests say nothing of a magnet's slopes."}, "notes": ["The slopes leave out spin–orbit coupling, which can change them.", "The remaining notes are on the crystal's structure and ground state.", "In our tests on oxides, the gap in r²SCAN with a U missed measured ones by 0.5 eV on average, and was about as often too wide as too narrow.", "r²SCAN+U can choose the wrong magnetic order, or give one to a crystal that really has none."], "caution": "The crystal's structure or ground state is in some doubt; see the notes after the results.", "structure": {"cell": {"a": 5.346, "b": 6.576, "c": 9.759, "alpha": 105.17, "beta": 90.88, "gamma": 92.28}, "sites": [["Ca", "2i", 0.2476, 0.3768, 0.4145], ["Ca", "2i", 0.2517, 0.9473, 0.5812], ["Cr", "2i", 0.2404, 0.1519, 0.008], ["Ta", "2i", 0.2482, 0.7821, 0.2293], ["Ta", "2i", 0.2619, 0.4992, 0.7671], ["O", "2i", 0.0196, 0.2339, 0.6302], ["O", "2i", 0.0661, 0.498, 0.1448], ["O", "2i", 0.0905, 0.9305, 0.1109], ["O", "2i", 0.1678, 0.6347, 0.6242], ["O", "2i", 0.339, 0.0393, 0.3694], ["O", "2i", 0.4124, 0.2688, 0.8548], ["O", "2i", 0.4631, 0.7252, 0.8666], ["O", "2i", 0.4773, 0.6435, 0.3696]], "relaxed_in": "r²SCAN+U (U = 1 eV on Cr)", "starting_structure": "a calculated one from the Materials Project"}, "values": {"gap_slope_with_pressure_meV_per_GPa": -96.0, "gap_slope_with_log_volume_eV": 7.7, "least_direct_gap_slope_with_log_volume_eV": 7.66, "log_moment_slope_with_log_volume": 0.15, "hydrostatic_bulk_modulus_GPa": 80.2}, "ground_state": {"method": "r²SCAN+U", "program": "dft", "energy_above_hull_meV_per_atom": 135, "band_gap_eV": 2.24, "band_gap_with_spin_orbit_eV": 2.23, "magnetic_order": "antiferromagnetic"}, "notes_on_the_results": {"notes": ["With 2% less and more volume (steps of 0.02 in ln V), and the shape and atoms relaxed, in the same magnetic order, the pressure changes by +1.77 and −1.44 GPa, which is a bulk modulus of 80.2 GPa. Each 1% of volume changes a by 0.12%, b by 0.33% and c by 0.39%, and the angles too.", "The r²SCAN+U gap changes by −155 meV when squeezed and by +153 meV when stretched, so dE/d ln V is 7.70 eV and dE/dP is −96.0 meV per GPa.", "The least direct gap changes by −154 meV when squeezed and by +153 meV when stretched, so its dE/d ln V is 7.66 eV and its dE/dP is −95.4 meV per GPa.", "The integral of the spin density's size, which is 0.31 μB per atom, changes by −0.32% when squeezed and by +0.27% when stretched, so d ln m/d ln V is 0.15.", "The remaining notes are on the crystal's structure and ground state.", "The lowest calculated mixture of competing phases rests on the fitted energy of Cr, with which that metal's compounds are usually off by 0.1 eV for each of its atoms, and seldom by over 0.3. Alloys and other metal-rich compounds of Cr are left out in r²SCAN+U, and one of them might lower the mixture."]}, "run_times": {"this_property": ["r²SCAN+U relaxation in a fixed cell, 11 runs (26 atoms, 144 k-points, spin-polarised): from 63 s (2 steps) to 9.7 min (7 steps) on 16 vCPUs, summing to 57 min.", "r²SCAN+U single point with band energies, 3 runs (26 atoms, 144 k-points, spin-polarised): from 54 s (bands at 39 k-points) to 3.1 min (bands at 86 k-points) on 16 vCPUs, summing to 6.7 min.", "Together these used 17 vCPU-hours."]}}